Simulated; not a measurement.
{"formula": "Cr2GeC", "space_group": "P6_3/mmc", "property": "a calculation that gave no result", "of": "relaxed structure and ground state", "method": {"name": "OFR2", "program": "VASP 6.6.1", "in_general": "The crystal is relaxed with density functional theory in VASP, a plane-wave PAW code, using OFR2, a meta-GGA functional that takes the density's Laplacian in place of the orbitals' kinetic energy, with spin. DFT starts from a learned potential's guess (PET-MAD or PET-OMat) where that lies near the starting structure, and from the starting structure too where the guess goes far. A few collinear magnetic orders are tried wherever a moment survives, and the relaxation keeps the starting symmetry unless such an order lowers it. All this is at 0 K, for perfectly ordered crystals, without zero-point energy, spin–orbit coupling, a Hubbard U or long-range dispersion forces. VASP gives the energies, forces and stresses, and our own optimiser moves the atoms and the cell, with the stress corrected for the finite cutoff. In our tests 14 of 17 magnets with up to four atoms gave a result, for 4 to 38 core-hours each, and most larger ones hadn't after three hours on 16 CPUs. Its stress missed its energy's slope by enough to move the volumes of elemental H, Mn and Fe by 4 to 5%, and its forces on Zr were noisy by up to 0.08 eV/Å. Two elements that it doesn't take here converged in it to energies that seem too low by over 0.1 eV per atom, and a compound could do the same."}, "notes": ["Its times may leave out other runs that it had begun."], "structure": {"relaxed_in": null, "starting_structure": "a calculated one from the Materials Project", "before_relaxation": {"space_group": "P6_3/mmc", "cell": {"a": 2.982, "c": 12.217}, "sites": [["Cr", "4f", "1/3", "2/3", 0.5888], ["Ge", "2c", "1/3", "2/3", 0.25], ["C", "2a", 0, 0, 0]]}}, "notes_on_the_results": {"notes": ["The electrons settled in another state when the bands were calculated."]}, "run_times": {"this_calculation": ["VASP, OFR2 single point, 14 runs (8 atoms): from 67 s (363 k-points, light settings) to 12 min (363 k-points, spin-polarised, light settings) on 4 vCPUs, summing to 55 min.", "VASP, OFR2 single point, 12 runs: from 2.4 min (8 atoms, 676 k-points, spin-polarised) to 42 min (16 atoms, 288 k-points, spin-polarised) on 16 vCPUs, summing to 2.7 h.", "The learned potential PET-OMat, finite-difference Hessian to precondition DFT's relaxation, 12 runs: from 7 s to 12 s (both of those: 8 atoms) on 4 vCPUs, summing to 2.0 min.", "VASP, OFR2 relaxation, 11 runs: from 4.5 min (8 atoms, 784 k-points, 3 steps) to 3.3 h (16 atoms, 120 k-points, spin-polarised, 6 steps) on 16 vCPUs, summing to 8.9 h.", "VASP, OFR2 relaxation (16 atoms, 288 k-points, spin-polarised, 23 steps): 4.1 h on 32 vCPUs (AMD EPYC).", "VASP, OFR2 single point with band energies, 3 runs (16 atoms, 288 k-points, bands at 149 k-points, spin-polarised): 15 to 50 min each on 32 vCPUs, summing to 81 min.", "Together these used 363 vCPU-hours."]}}